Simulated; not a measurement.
{"formula": "RuIrO4", "space_group": "Cmmm", "property": "vacancy", "of": {"defect": "O vacancy", "site": ["O", "4i", 0, 0.307, 0], "charge": 0}, "method": {"name": "r²SCAN supercell, relaxed in a fixed cell", "program": "dft", "known_error": "In 25 pure metals the vacancy's energy was 0.3 eV from the measured one on average and up to 1.1 eV off, and O's in twelve oxides 0.8 eV and up to 1.9; no alloy or metallic compound was checked, and of magnetic compounds only two oxides, whose O vacancies were 0.3 and 0.9 eV too high."}, "notes": ["Those differ slightly, which adds to the error of any difference between the runs, and can by itself fail a check.", "It is in an antiferromagnetic supercell of 96 atoms that repeats every 10.9 Å.", "In the compound the chemical potential of O is at most its element's, and wherever it is lower, the vacancy costs less by as much.", "An element's sites are numbered in the order in which the structure lists them.", "The values leave out spin–orbit coupling.", "The remaining notes are on the crystal's structure and ground state.", "Without a U, r²SCAN can turn an insulating oxide or halide with moments into a metal.", "The magnetic orders were compared without spin–orbit coupling, which is strong on Ru, and can change which is lowest.", "r²SCAN can give a metal moments that are too large, or that the real one lacks, and can choose the wrong order."], "values": {"formation_energy_with_its_atom_put_in_its_element_eV": 3.81, "the_same_with_no_atom_moved_eV": 4.14, "element_as": "O₂ molecules", "change_of_net_moment_muB": 0.1}, "structure": {"cell": {"a": 6.348, "b": 6.344, "c": 3.137}, "sites": [["Ru", "2a", 0, 0, 0], ["Ir", "2c", 0.5, 0, 0.5], ["O", "4h", 0.1919, 0, 0.5], ["O", "4i", 0, 0.307, 0]], "relaxed_in": "r²SCAN", "starting_structure": "a calculated one from the Open Quantum Materials Database"}, "ground_state": {"method": "r²SCAN", "program": "dft", "energy_above_hull_meV_per_atom": 0, "magnetic_order": "antiferromagnetic"}, "notes_on_the_results": {"notes": ["Of the sites that DFT relaxed, the cheapest is O2.", "Relaxing moves the nearest atoms: 1 Ru by 0.08 Å inwards; 2 Ir by 0.10 Å inwards on average.", "A learned potential (PET-OMat) gave DFT its first guesses, and found no other low minimum by pushing the atoms around this vacancy. Also relaxed: O1, 0.18 eV higher (its largest move is Ir's 0.22 Å). That comparison is only on the relaxation's coarser k-points."]}, "run_times": {"this_property": ["The learned potential PET-OMat, relaxations of a supercell with a vacancy (95 atoms, 2 defect positions): 70 s on 16 vCPUs (Intel Xeon).", "r²SCAN relaxation in a fixed cell, 3 runs (24 k-points, spin-polarised): from 9 s to 12 s (both of those: 95 atoms, 6 steps) on one H100 GPU, summing to 30 s.", "r²SCAN single point, 2 runs (12 atoms, spin-polarised): 21 s (192 k-points) and 2.3 min (1,440 k-points) on 4 vCPUs (Intel Xeon 6975P-C).", "r²SCAN single point, 2 runs (95 atoms, spin-polarised): 7 s (24 k-points) and 24 s (180 k-points) on one H100 GPU.", "r²SCAN single point (95 atoms, 24 k-points, spin-polarised): 32 s on one H100 GPU.", "Together these used 29 vCPU-minutes and 93 s of an H100.", "Its runs, timed or not, include those on the perfect crystal, but not any shared ones behind its element's energy."]}}